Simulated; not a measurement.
{"formula": "BaCa4Te5", "space_group": "C2/m", "property": "relaxed structure and formation energy", "method": {"name": "r²SCAN+rVV10", "program": "dft", "known_error": "On compounds with a large volume per atom in our tests, it missed measured formation enthalpies by 0.06 eV per atom and volumes by 1.7% on average. Its competing phases and elements may have used one too. Put on one zero, their energies agreed within 0.13 meV per atom in nine of ten, but about one magnetic run in fifty ended in another state."}, "notes": ["A learned potential took the relaxation's first steps, and DFT finished it. No distortion of lower symmetry was looked for, except any that an order of spins or orbitals brings, so the crystal may be unstable against one.", "The values with spin–orbit coupling rest on a further run, with no atom moved. All the others leave it out.", "The hull is built from a list of measured and predicted phases of these elements, in the same method. Most of those were relaxed by a learned potential and then loosely by DFT, which in a few left the potential's cell as it was.", "A label such as Ca1 counts that element's sites, in the structure's order.", "The formation energy is relative to bcc Ba, fcc Ca and trigonal Te.", "Our list of phases has no other structure of this formula, so none was compared.", "The gap in r²SCAN+rVV10 is typically 20 to 30% too narrow, by our tests.", "With spin–orbit coupling a gap in r²SCAN+rVV10 is usually too narrow, so it needn't be nearer the real one than the gap without."], "values": {"formation_energy_eV_per_atom": -1.938, "energy_above_hull_meV_per_atom": 26, "cohesive_energy_eV_per_atom": 4.3, "band_gap_eV": 1.83, "gap_is_direct": false, "least_direct_gap_eV": 2.37, "density_g_per_cm3": 4.55, "volume_Å3_per_atom": 34.12, "magnetic_order": "none", "formation_energy_with_spin_orbit_eV_per_atom": -1.93, "band_gap_with_spin_orbit_eV": 1.56, "least_direct_gap_with_spin_orbit_eV": 2.14, "dimensions_of_bonding": 3, "is_polar": false, "nearest_neighbours_Å": {"Ca–Te": 3.15, "Ba–Te": 3.38}, "neighbours": {"Ba": "6 Te (2 at 3.38 and 4 at 3.40 Å) [BaTe₆ octahedron, angles 85 to 95°]", "Ca1": "6 Te at 3.15 to 3.29 Å [CaTe₆ octahedron, angles 86 to 96°]", "Ca2": "6 Te at 3.15 to 3.24 Å [CaTe₆ octahedron, angles 86 to 95°]", "Te1": "6 Ca at 3.21 Å", "Te2": "5 Ca (1 at 3.15, 2 at 3.22 and 2 at 3.24 Å) and 1 Ba at 3.38 Å", "Te3": "4 Ca (2 at 3.15, 1 at 3.23 and 1 at 3.29 Å) and 2 Ba at 3.40 Å"}, "lowest_mixture_of_other_formulas": [{"formula": "CaTe", "space_group": "Fm-3m", "share_of_atoms": 0.8, "formation_energy_eV_per_atom": -1.927, "structure_is_from": "the Materials Project"}, {"formula": "BaTe", "space_group": "Fm-3m", "share_of_atoms": 0.2, "formation_energy_eV_per_atom": -2.114, "structure_is_from": "the Materials Project"}], "energy_above_that_mixture_meV_per_atom": 26}, "structure": {"cell": {"a": 15.209, "b": 4.579, "c": 11.258, "beta": 119.51}, "sites": [["Ba", "2a", 0, 0, 0], ["Ca", "4i", 0.2017, 0, 0.7928], ["Ca", "4i", 0.4038, 0, 0.6006], ["Te", "2c", 0, 0, 0.5], ["Te", "4i", 0.2057, 0, 0.3143], ["Te", "4i", 0.3903, 0, 0.1091]], "relaxed_in": "r²SCAN+rVV10", "before_relaxation": {"source": "a calculated one from the Alexandria database", "space_group": "C2/m", "cell": {"a": 15.334, "b": 4.619, "c": 11.353, "beta": 119.48}, "sites": [["Ba", "2a", 0, 0, 0], ["Ca", "4i", 0.2014, 0, 0.7923], ["Ca", "4i", 0.4038, 0, 0.6007], ["Te", "2c", 0, 0, 0.5], ["Te", "4i", 0.206, 0, 0.3147], ["Te", "4i", 0.39, 0, 0.1093]]}}, "notes_on_the_results": {"notes": ["Through its 6 Te, Ba shares edges with 2 Ba and 10 Ca, and corners with 6 Ca. Through its 6 Te, Ca1 shares edges with 3 Ba and 9 Ca, and corners with 2 Ba and 4 Ca (Ca–Te–Ca 172 to 180°). Through its 6 Te, Ca2 shares edges with 2 Ba and 10 Ca, and corners with 1 Ba and 5 Ca (Ca–Te–Ca 172 to 180°).", "The relaxed crystal is itself among the listed phases, one from Alexandria.", "No moments survive from a start with parallel spins.", "The band gap is indirect, from Γ to the zone-boundary point k = (1, 0, 0). The least direct gap lies at a point near k = (0.62, 0, −0.19). Here k is in the reciprocal axes of the conventional cell."]}, "run_times": {"relaxation_and_ground_state": ["The learned potential PET-MAD, first guess at the structure, which DFT may not use (10 atoms): 12 s on 4 vCPUs (AMD EPYC).", "r²SCAN+rVV10 single point, 3 runs (10 atoms): from 10 s (24 k-points) to 20 s (108 k-points) on 4 vCPUs (AMD EPYC), summing to 49 s.", "r²SCAN+rVV10 relaxation (10 atoms, 30 k-points, 4 steps): 9 s on 16 vCPUs (AMD EPYC).", "r²SCAN+rVV10 single point with band energies, 2 runs (10 atoms, 30 k-points): 8 s (bands at 36 k-points) and 11 s (bands at 64 k-points) on 16 vCPUs (AMD EPYC).", "r²SCAN+rVV10 single point with band energies, 2 runs (10 atoms, 30 k-points): 12 s (bands at 10 k-points) and 16 s (bands at 20 k-points) on 4 vCPUs (AMD EPYC).", "r²SCAN+rVV10+SOC single point with band energies, 2 runs (10 atoms, 24 k-points): 12 s (bands at 12 k-points) and 22 s (with a search for the band edges over many further k-points) on 16 vCPUs (AMD EPYC).", "Together these used 22 vCPU-minutes."]}}